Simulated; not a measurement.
{"subject": "Diffusion of one Al adatom on Mo(110) under 3% of biaxial tension", "series": ["Adatoms on Mo(110) under 3% of biaxial tension, in which the adatom changes", "Al adatoms on Mo(110), under strain, in which the biaxial strain changes"], "substrate": "The cell has Mo₆₄ and one adatom, in 11.22 × 11.22 Å at 109°, and is 22.2 Å high. It was cut from the bcc crystal (a = 3.143 Å in r²SCAN+rVV10), with close-packed rows along x, and its lowest 32 atoms are held. The clean slab was relaxed in each semilocal method, also from one random shake, which found nothing lower by over 0.02 eV. No other reconstruction was tried, whatever the real face does.", "method": {"r²SCAN+rVV10": "Plane-wave PAW in the DFT code, with a cutoff of 450 eV (the middle of a smooth one), 3 × 3 k-points centred on Γ, Gaussian smearing of 0.15 eV extrapolated to zero, and a dipole correction. Sites and saddles were run without spin, unless a test of each found a lower magnetic state. Each site and saddle is converged to 0.03 eV/Å on DFT's own forces, and each saddle's DFT curvature along its path is negative or nearly zero, unless a doubt says otherwise. Forces had an SCF tolerance of 1e-6 eV an atom, which is looser than the default. Each energy had the default, and the program's search for lower electronic states.", "PBEsol": "Converged in the same way at its own lattice constant (-0.4%), with a cutoff of 420 eV. Its points began at r²SCAN+rVV10's, and it had no search of its own for other sites or paths.", "RPBE": "Converged in the same way at its own lattice constant (+1.0%), with a cutoff of 420 eV. Its points began at r²SCAN+rVV10's, and it had no search of its own for other sites or paths.", "search": "The learned potential PET-MAD-S v1.6.0 and then PET-OMat-S v1.0.0, corrected to this case's 9 r²SCAN+rVV10 points, proposed the structures. From 6 unlike places it found 1 site and traced 2 paths between sites, and 2 exchanges with one surface atom, of which DFT followed the lowest if it came within about 0.6 eV of the hops. Every energy here is DFT's, but which sites a saddle joins, and the stability of each point in other directions, rest on that corrected potential. An exchange that DFT didn't follow can still end far below the adatom's lowest site.", "left_out": "The energies have no zero-point or thermal part, and no spin–orbit coupling. The cell is neutral, and the surface has no defects but those named."}, "known_errors": ["No measurement on a strained, capped, alloyed or partly covered metal was compared. Against 87 measured barriers on flat faces, mostly of metals, r²SCAN+rVV10's median error is 26% (0.08 eV), more often too high than too low, which misses our mark of 20%. Between cases that share an adatom or a substrate and differ by over 0.1 eV, it has the right order in 169 of 186 pairs, with a mean error of 47% of the mean difference. The measurements have errors too, and those of different laboratories sometimes differ severalfold. On the 67 that all three have, the median errors are 25% in r²SCAN+rVV10, 26% in PBEsol and 19% in RPBE.", "Against 26 measured adsorption energies of metal atoms, nearly all on metals, r²SCAN+rVV10's median error is 26% (0.53 eV; always guessing the measured median gives 15%), and it binds too strongly in 21. That misses our mark of 10%.", "A harder search from other starts, begun on another potential, was made for 24 random cases of this sort. It changed none of 31 barriers by over 0.03 eV, and 2 more had a value in only one of the searches. Rearranged structures are only met by chance, and it met one over 0.1 eV below the usual search's lowest in 1 of those cases. In one its lowest site was 1.6 eV (20%) higher.", "In 15 random cases on flat metals, two more layers with a finer k-mesh and more vacuum changed barriers by a mean of 0.01 eV (2% of their mean size) and at most 0.03 eV, and adsorption energies by a mean of 0.04 eV (1% or less of their mean size) and at most 0.14 eV. In 1 case the larger cell gave no barrier. In one more the two cells' lowest sites were unlike structures, 2.8 eV apart.", "In 11 random cases on flat metals, a wider cell changed barriers by a mean of 0.01 eV (3% of their mean size) and at most 0.07 eV, and adsorption energies by a mean of 0.04 eV (1% of their mean size) and at most 0.11 eV. In one more the two cells' lowest sites were unlike structures, 1.1 eV apart."], "meanings": "An adsorption energy is from the clean slab and the free atom, and is negative where the atom binds. A barrier for hopping is the highest saddle on the lowest route that was found from the adatom's lowest site to a copy of it, less that site's energy. A structure counts as rearranged, and not as a site, if an atom of the slab has left its place, or if the adatom lies over 2 Å below where it would touch the slab from above (by covalent radii).", "energies_eV": {"barrier for hopping, in the easiest direction": {"r²SCAN+rVV10": 0.5, "PBEsol": 0.468, "RPBE": 0.442}, "adsorption energy": {"r²SCAN+rVV10": -4.324, "PBEsol": -4.306, "RPBE": -3.62}}, "agreement_between_methods": ["The barrier for hopping spans 0.058 eV among these 3 methods, or 12% of their mean size.", "The adsorption energy spans 0.704 eV among these 3 methods, or 17% of their mean size.", "They agree on the sign of each energy that more than one of them gives."], "rates_per_second": {"about": "At 25, 100, 250 and 400 °C, for crossing one copy of that saddle from the site that its barrier counts from, by transition-state theory with no tunnelling or recrossing. Every method takes r²SCAN+rVV10's prefactors, which treat the adatom alone, on a held slab, as a quantum harmonic oscillator. The prefactors haven't been checked against measurements, and an error of 0.1 eV in a barrier changes a rate 49-fold at 25 °C and 5.6-fold at 400 °C.", "hopping, in the easiest direction": {"prefactor": "4.3e12, 4.3e12, 4.2e12, 4.2e12 (from vibrations of 3.8, 6.7 and 8.8 THz at the site, and 6.1 and 8.6 THz across the saddle)", "r²SCAN+rVV10": "1.5e4, 7.6e5, 6.5e7, 7.6e8", "PBEsol": "5.3e4, 2.0e6, 1.3e8, 1.3e9", "RPBE": "1.5e5, 4.6e6, 2.3e8, 2.1e9", "fastest_over_slowest": "9.6, 6.1, 3.6, 2.7"}}, "routes_in_r²SCAN+rVV10": {"barrier for hopping, in the easiest direction": "Routes of this height span the whole plane. On the corrected potential one of them has 1 move, of 2.8 Å, and advances by (-0.9, 2.6) Å."}, "sites_and_saddles_in_r²SCAN+rVV10": {"lowest site": {"place": "a long bridge (the lattice's own site)", "nearest_neighbours_A": "2 Mo at 2.54, 2 Mo at 2.90", "height_over_the_clean_slab's_outermost_atom_A": 1.87, "most_displaced_atom_of_the_slab": "Mo, by 0.09 Å", "adatom's_Bader_charge_e": 0.52, "adatom's_Hirshfeld_moment_muB": 0.0, "change_in_the_work_function_eV": -0.09, "atoms_around_the_adatom_A": "Al 0.00 0.00 0.00; Mo -0.98 -1.39 -1.89; Mo 0.99 1.39 -1.89; Mo -1.86 1.31 -1.80; Mo 1.86 -1.31 -1.80; Mo 0.00 0.00 -3.94"}, "saddle of the hop": {"energy_over_the_lowest_site_eV": 0.5, "place": "a short bridge", "nearest_neighbours_A": "2 Mo at 2.54", "height_over_the_clean_slab's_outermost_atom_A": 1.97, "most_displaced_atom_of_the_slab": "Mo, by 0.16 Å", "adatom's_Bader_charge_e": 0.54, "adatom's_Hirshfeld_moment_muB": 0.0, "change_in_the_work_function_eV": -0.12, "adatom's_rough_share_of_the_motion_along_the_path": 0.97, "atoms_around_the_adatom_A": "Al 0.00 0.00 0.00; Mo -1.55 -0.05 -2.01; Mo 1.55 0.05 -2.01; Mo -0.43 -2.57 -1.91; Mo 0.43 2.58 -1.91; Mo 2.33 -2.63 -1.94; Mo -2.33 2.63 -1.95"}}, "clean_surface": {"work_function_eV": {"r²SCAN+rVV10": 4.62, "PBEsol": 4.6, "RPBE": 4.31}, "top_layer's_d_band_centre_from_the_Fermi_level_eV": {"r²SCAN+rVV10": {"Mo": -0.19}}}, "free_atom": {"moment_muB": {"r²SCAN+rVV10": 1.0, "PBEsol": 1.0, "RPBE": 1.0}}, "run_times": ["r²SCAN+rVV10 relaxation of a bulk metal in the DFT code (1 atoms): 9 s on 8 vCPUs (AMD EPYC).", "r²SCAN+rVV10 relaxation of a clean slab (64 atoms): 474 s on 16 vCPUs (AMD EPYC).", "search for sites and paths on the learned potential PET-MAD-S v1.6.0 (65 atoms): 113 s on 8 vCPUs (AMD EPYC).", "r²SCAN+rVV10 single points that steer the search in the DFT code (65 atoms): 176 s on 16 vCPUs (AMD EPYC).", "search for sites and paths on the learned potential PET-OMat-S v1.0.0, corrected to the DFT points so far, 2 runs (65 atoms): 96 to 242 s each on 8 vCPUs (AMD EPYC, Intel Xeon).", "r²SCAN+rVV10 points that settle a minimum, and its search for lower states, in the DFT code (65 atoms): 928 s on 16 vCPUs (Intel Xeon).", "r²SCAN+rVV10 points that settle a saddle, and its search for lower states, in the DFT code (65 atoms): 981 s on 16 vCPUs (Intel Xeon).", "r²SCAN+rVV10 single point of a clean slab, with the search for lower states, in the DFT code (64 atoms): 495 s on 16 vCPUs (AMD EPYC).", "r²SCAN+rVV10 states of a free atom in the DFT code (1 atoms): 222 s on 8 vCPUs (AMD EPYC).", "r²SCAN+rVV10 single points for the adatom's vibrations in the DFT code, 2 runs (65 atoms): 321 to 416 s each on 16 vCPUs (AMD EPYC 9755, Intel Xeon).", "PBEsol relaxation of a bulk metal in the DFT code (1 atoms): 7 s on 8 vCPUs (AMD EPYC).", "PBEsol relaxation of a clean slab, 2 runs (64 atoms): 24 to 215 s each on 16 vCPUs (AMD EPYC).", "PBEsol single point of a clean slab, with the search for lower states, in the DFT code (64 atoms): 201 s on 16 vCPUs (AMD EPYC).", "PBEsol states of a free atom in the DFT code (1 atoms): 65 s on 8 vCPUs (AMD EPYC).", "PBEsol points that settle a minimum, and its search for lower states, in the DFT code (65 atoms): 320 s on 16 vCPUs (AMD EPYC).", "PBEsol points that settle a saddle, and its search for lower states, in the DFT code (65 atoms): 377 s on 16 vCPUs (AMD EPYC).", "RPBE relaxation of a bulk metal in the DFT code (1 atoms): 7 s on 8 vCPUs (AMD EPYC).", "RPBE relaxation of a clean slab, 2 runs (64 atoms): 21 to 358 s each on 16 vCPUs (AMD EPYC).", "RPBE single point of a clean slab, with the search for lower states, in the DFT code (64 atoms): 297 s on 16 vCPUs (AMD EPYC).", "RPBE states of a free atom in the DFT code (1 atoms): 41 s on 8 vCPUs (AMD EPYC).", "RPBE points that settle a minimum, and its search for lower states, in the DFT code (65 atoms): 321 s on 16 vCPUs (Intel Xeon).", "RPBE points that settle a saddle, and its search for lower states, in the DFT code (65 atoms): 1,056 s on 16 vCPUs (Intel Xeon)."]}